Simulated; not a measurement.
{"step": "W(OH)F4* → WF4* + OH*", "face": "W(110)", "about": "Part of a network of reactions for the thermal atomic layer deposition of W on itself. The slab was cut from the crystal at rev-vdW-DF2's lattice (a = 3.172 Å), and is 6.7 Å thick, with its lowest 50% of atoms held. In rev-vdW-DF2's tests of this slab with Cl, CO and an adatom, a finer k-mesh than the energies' moved an energy of adsorption by up to 0.04 eV (2.1%), a wider cell (where the site was the same) by 0.010 eV (0.5%), and more held layers by 0.02 eV (0.8%), where the percentages are of those energies' mean size.", "method": "Plane-wave PAW DFT in our DFT code. rev-vdW-DF2 made the structures and vibrations, from starts that learned potentials proposed, and r²SCAN+rVV10, optB88-vdW and RPBE are single points on those structures. optB88-vdW is close kin to rev-vdW-DF2, so their agreement shows little, and RPBE has no dispersion, so it binds large fragments too weakly. A star marks what is adsorbed. Each fragment is alone in its cell on a clean face, where a film that grows is crowded and rough. Energies are electronic, with no zero-point energy unless they say so. The slab is W64, with its lowest 32 atoms held, in a cell of 1.14 nm² by 25 Å, with a dipole correction. Its k-mesh is 3×3 for structures and 3×3 for energies, which are extrapolated from a Gaussian smearing of 0.2 eV. Each energy had a search for lower electronic states. rev-vdW-DF2's also tested for a magnet, and the other methods have spin only where it found one. Wavenumbers are with the slab held still, so by the reduced mass the stretch of a bond to one of its atoms is too low, by up to about half where that atom is much the lighter. Reactants and products are each at their lowest found, and apart, from runs that aren't among those timed here. Atoms count as bonded within 1.22 times the sum of their covalent radii plus 0.1 Å, and hollows of different stacking aren't told apart.", "search": "The learned potential PET-MAD began 18 scans and 40 guesses with the bonds half made, and refined the lowest, which it also tried at 24 other places. Another learned potential climbed from 32 copies of the lowest tops. DFT tried 2 of the lowest paths, and a lower one may exist. Moves between sites and conformers are taken to be faster than the step. One calculator jumped between all these structures, which is the likely cause of any warning on its trajectory's energy.", "known_errors": ["Against 15 barriers of small molecules on Ru, Rh, Ir and NiAl, derived from measurements (three are those of functionals that match molecular beams, one of them RPBE), the mean absolute error was 0.41 eV (46% of the mean size) in rev-vdW-DF2, 0.50 (55%) in r²SCAN+rVV10, 0.35 (39%) in optB88-vdW and 0.16 (18%) in RPBE. On average rev-vdW-DF2 put the 7 from the gas 0.56 eV (77%) too low, the 5 splittings on the surface 0.29 eV (31%) too low and the 3 recombinations 0.28 eV (22%) too high. In rev-vdW-DF2, 29 differences between them of over 0.2 eV (0.87 on average) were 58% off, and 86% had the right sign. So rev-vdW-DF2 missed our pass mark (0.2 eV and 25%, with differences under 50% off and 85% right in sign). RPBE met it. Trends between faces are barely tested. No measured case had a halogen, a precursor or a large ligand, or was on Mo or a silicide.", "In all 26 whole reactions that were checked against tabulated enthalpies (of metal halides, carbonyls and RuO₄), all four methods put the way from the gaseous precursor to the film too far uphill, by a mean 1.6 to 1.9 eV a molecule (47% to 57% of the mean size). Their spread doesn't show this error, and how it's shared among the steps is unknown.", "A random 162 steps were searched again on PET-MAD alone, about three times as hard and from another seed. In rev-vdW-DF2 its top was over 0.1 eV lower (about 14% of a typical barrier) in 24, and that much higher in 11. Only 10 of the lower ones were converged saddles that lead to the products, and those were at most 0.5 eV lower.", "As a test of the program alone, VASP made r²SCAN+rVV10 single points on the same structures for 1099 steps of smaller fragments without spin. Its barriers differed from our DFT code's by a mean 0.004 eV (0.6% of their mean size), and by at most 0.03."], "outcome": "The top is a saddle that was converged on DFT's forces, with a negative curvature along its mode. DFT relaxations from its two sides gave the structures before and after it. Those could stop at 0.05 eV/Å, so either may be a shelf and no true minimum.", "top_above_the_reactants_eV": {"rev-vdW-DF2": 0.13, "r²SCAN+rVV10": 0.11, "optB88-vdW": 0.13, "RPBE": 0.21, "range": "0.10 eV, 69% of their mean size (0.02 eV without RPBE)"}, "reaction_energy_eV": {"rev-vdW-DF2": -0.49, "r²SCAN+rVV10": -0.57, "optB88-vdW": -0.49, "RPBE": -0.46, "range": "0.11 eV, 22% of their mean size (0.08 eV without RPBE)", "signs": "agree"}, "rates": {"about": "By transition-state theory, at kT/h over the highest in free energy of the top and the two sides, with no tunnelling, diffusion or count of equivalent paths. Where two fragments meet, a constant is per site, and is to be multiplied by both coverages. The adsorbate's atoms vibrate harmonically on a rigid slab, with imaginary modes and those under 50 cm⁻¹ raised to that, which understates the entropy of what is loosely bound.", "°C": [200, 300, 400], "forward": {"rev-vdW-DF2_zero_point_change_to_the_top_eV": 0.0, "rev-vdW-DF2_prefactor_over_the_top_at_300_°C_per_s": "1.2e+12", "log10_rate_constant_per_s": {"rev-vdW-DF2": [10.7, 10.9, 11.1], "r²SCAN+rVV10": [10.9, 11.1, 11.2], "optB88-vdW": [10.7, 10.9, 11.1], "RPBE": [9.8, 10.2, 10.5], "range": [1.1, 0.9, 0.7], "range_without_RPBE": [0.2, 0.2, 0.1]}}, "backward": {"rev-vdW-DF2_zero_point_change_to_the_top_eV": 0.0, "rev-vdW-DF2_prefactor_over_the_top_at_300_°C_per_s": "2.1e+12", "log10_rate_constant_per_s": {"rev-vdW-DF2": [5.7, 6.8, 7.6], "r²SCAN+rVV10": [5.1, 6.3, 7.2], "optB88-vdW": [5.8, 6.9, 7.7], "RPBE": [5.1, 6.4, 7.3], "range": [0.7, 0.6, 0.5], "range_without_RPBE": [0.7, 0.6, 0.5]}}}, "in_rev-vdW-DF2": {"apart": {"W(OH)F4*": "W to 4 W; F to 1 W (×3); O to 1 W", "WF4*": "W to 4 W; F to 1 W (×3)", "OH*": "O to 3 W"}, "along_the_path": {"before": {"eV_against_the_top_on_the_structures_mesh": -0.08, "parting_W1–O6_Å": 2.26, "bonded": "W to 4 W; F to 1 W (×3); O to 2 W"}, "top": {"eV_against_the_top_on_the_structures_mesh": 0.0, "parting_W1–O6_Å": 2.76, "bonded": "W to 4 W; F to 1 W (×3); O to 2 W"}, "after": {"eV_against_the_top_on_the_structures_mesh": -0.57, "parting_W1–O6_Å": 3.34, "bonded": "W to 4 W; F to 1 W (×3); O to 3 W"}}, "at_the_top": {"bonds_to_the_slab_Å": {"W1–W(s)": [2.56, 2.87, 2.93, 3.17], "F2–W(s)": [2.16], "F3–W(s)": [2.33], "F4–W(s)": [2.21], "O6–W(s)": [2.07, 2.25]}, "own_bonds_Å": {"W1–F2": 1.99, "W1–F3": 1.98, "W1–F4": 2.02, "W1–F5": 1.89, "O6–H7": 0.98}, "bader_charge_e": -1.56, "bader_charges_e": {"W1": 1.68, "F2": -0.67, "F3": -0.68, "F4": -0.68, "F5": -0.63, "O6": -1.15, "H7": 0.57}, "work_function_eV": {"clean": 5.02, "with_it": 5.0}, "d_band_centre_of_the_bonded_atoms_when_clean_eV": 0.0, "largest_move_of_a_slab_atom_Å": 0.13, "wavenumbers_cm-1": "26i 60 102 122 140 146 161 206 214 244 264 294 311 464 467 484 497 565 619 742 3523", "structure_Å": "W1 0.00 0.00 2.17; F2 -1.24 -1.56 2.19; F3 -1.69 1.00 2.38; F4 1.39 -1.45 2.33; F5 1.14 0.89 3.39; O6 0.35 2.69 1.68; H7 1.13 2.88 2.24; W(s) -1.20 -1.48 0.03; W(s) -2.08 1.15 0.09; W(s) 1.56 -1.39 0.13; W(s) 0.74 1.21 0.04; W(s) -0.27 3.81 0.05"}}, "run_times": ["a search for a fragment's poses with the learned potential PET-MAD (71 atoms): 488 s on 16 vCPUs (AMD EPYC).", "a search for a step's saddles with the learned potential PET-MAD (71 atoms): 766 s on 16 vCPUs (AMD EPYC).", "rev-vdW-DF2 search for a saddle and its ends in our DFT code, with the learned potential PET-MAD choosing the steps, 2 runs (71 atoms): 1,193 to 1,255 s each on 16 vCPUs (AMD EPYC, Intel Xeon).", "rev-vdW-DF2 relaxation of a slab in our DFT code (64 atoms): 78 s on 16 vCPUs (Intel Xeon).", "rev-vdW-DF2 single point on a slab in our DFT code, with a search for lower electronic states, 3 runs (64 to 71 atoms): 122 to 1,041 s each on 16 vCPUs (AMD EPYC, Intel Xeon).", "r²SCAN+rVV10 single point on a slab in our DFT code, with a search for lower electronic states, 2 runs (64 to 71 atoms): 151 to 838 s each on 16 vCPUs (AMD EPYC, Intel Xeon).", "optB88-vdW single point on a slab in our DFT code, with a search for lower electronic states, 2 runs (64 to 71 atoms): 45 to 193 s each on 16 vCPUs (AMD EPYC, Intel Xeon).", "RPBE single point on a slab in our DFT code, with a search for lower electronic states, 2 runs (64 to 71 atoms): 29 to 76 s each on 16 vCPUs (AMD EPYC, Intel Xeon).", "searches for saddles and their ends with a learned potential, and not DFT (71 atoms): 7 s on one shared H100.", "rev-vdW-DF2 force constants of an adsorbate by finite differences in our DFT code, 2 runs (71 atoms): 657 to 1,264 s each on 16 vCPUs (AMD EPYC)."]}